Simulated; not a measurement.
{"formula": "Li2PaCl6", "space_group": "P4_2/mnm", "property": "electric field gradients and quadrupole couplings", "method": {"name": "r²SCAN", "program": "dft", "known_error": "In our tests on 74 crystals, none a known magnet or with a U, 83 quadrupole couplings lay typically 10% from the measured ones, but small ones can be far off, and in four salts with nearly degenerate d orbitals Fe's Mössbauer splittings were mostly 1.6 to 3 times too large."}, "notes": ["The gradients are for atoms at rest. Vzz is the tensor's principal value of largest size. A coupling is the size of eQVzz/h, for the isotope's tabulated quadrupole moment Q (Stone, IAEA, INDC(NDS)-0833, 2021). A site's number counts its element's sites in the structure's order.", "Spin–orbit coupling is left out, which can move the gradients at and beside Pa. In our tests it moved some heavy elements' by next to nothing, and Bi's in Bi₂Se₃ by over half.", "The gradients are those of the magnetic state, whose order, uneven filling of the orbitals or slight distortion can give a site a gradient or an asymmetry that the structure's symmetry forbids. Where it makes a site's atoms differ, the largest is given. An NQR line leaves out the hyperfine field of that order, which would split it.", "The remaining notes are on the crystal's structure and ground state.", "Few compounds of Pa have been made, so a missing competing phase is likelier than usual.", "A partly filled 5f shell has several states in r²SCAN, and a calculation can end in one that is up to 0.1 eV per atom above the lowest, with another gap and another ranking of the magnetic orders.", "r²SCAN puts the filled 5f levels of protactinium too high and the empty ones too low, so the real gap may be much wider than r²SCAN's, as it was by 1.5 to 2 eV in our tests of three dioxides.", "With spin–orbit coupling a gap in r²SCAN is usually too narrow, so it needn't be nearer the real one than the gap without.", "r²SCAN can choose the wrong magnetic order, or give one to a crystal that really has none."], "caution": "The crystal's structure or ground state is in some doubt; see the notes after the results.", "values": {"sites": {"Li": {"Vzz_1e21_V_per_m2": -0.017, "asymmetry": 0.74, "isotope": "7Li", "quadrupole_coupling_size_MHz": 0.016, "highest_NQR_line_MHz": 0.009}, "Pa": {"Vzz_1e21_V_per_m2": null}, "Cl1": {"Vzz_1e21_V_per_m2": 4.79, "asymmetry": 0.71, "Vzz_axis": "at right angles to c (towards a neighbouring Pa)", "isotope": "35Cl", "quadrupole_coupling_size_MHz": 9.46, "highest_NQR_line_MHz": 5.12}, "Cl2": {"Vzz_1e21_V_per_m2": -4.37, "asymmetry": 0.65, "Vzz_axis": "at right angles to c", "isotope": "35Cl", "quadrupole_coupling_size_MHz": 8.64, "highest_NQR_line_MHz": 4.61}}}, "structure": {"cell": {"a": 6.207, "c": 11.594}, "sites": [["Li", "4e", 0, 0, 0.3344], ["Pa", "2a", 0, 0, 0], ["Cl", "4f", 0.3041, 0.3041, 0], ["Cl", "8j", 0.2982, 0.2982, 0.3297]], "relaxed_in": "r²SCAN", "starting_structure": "a calculated one from the Open Quantum Materials Database"}, "ground_state": {"method": "r²SCAN", "program": "dft", "energy_above_hull_meV_per_atom": 0, "magnetic_order": "ferromagnetic", "kind_of_order_is_decided_in_this_method": false}, "notes_on_the_results": {"notes": ["In 10²¹ V/m², Vzz comes out as −11.1 (asymmetry 0.67) at Pa. That isn't given as a value, since the f shell may be partly filled, and this calculation can't be relied on for which of its orbitals are filled.", "By Löwdin's projections, Cl1's p orbital along the axis of Vzz holds 1.76 electrons, and the two across it 1.86 each on average; Cl2's p orbital along the axis of Vzz holds 1.86 electrons, and the two across it 1.80 each on average. These counts move charge from anions to cations, so they compare only between sites with like neighbours, and to about 0.03 electron. In our tests an imbalance of under 0.2 electron followed the gradient poorly.", "The remaining notes are on the crystal's structure and ground state.", "The ground state's moments on protactinium are the spins alone, without the orbital moments that spin–orbit coupling brings. The real moments on protactinium, and their order, may be quite different, or they may vanish.", "The magnetic order is undecided, since the lowest states are too close to rank with confidence."]}, "run_times": {"this_property": ["r²SCAN single point with electric field gradients (18 atoms, 128 k-points, spin-polarised): 33 s on 16 vCPUs (Intel Xeon).", "r²SCAN single point (18 atoms, 128 k-points, spin-polarised): 27 s on 16 vCPUs (Intel Xeon).", "Together these used 16 vCPU-minutes."]}}